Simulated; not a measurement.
{"property": "migration barrier of a dopant or an impurity", "host": "Mo", "host_structure": "bcc", "guest": "Cr", "defect": "Cr on a site of Mo, paired with a vacancy of Mo", "definition": "The highest point of the lowest path that was found on which the guest can travel without end in at least one direction, counted from the defect's lowest form (a form is a relaxed local minimum). As for diffusion in equilibrium, the path needn't pass through that form, though a guest that starts there has to get out of it first. Only paths on which the vacancy stays within 4.5 Å of the guest's site count, so the path has any way that the vacancy needs round the guest as well as their exchange. It leaves out the energy to form the vacancy.", "method": "Plane-wave PAW DFT in our DFT code, on the host's r²SCAN lattice, with the supercell fixed and all atoms free. Forms were relaxed from many starts and joined by climbing-image elastic bands, in r²SCAN at 420 eV, in 128 sites with 2×2×2 k-points. In all it took 11 relaxations and 10 bands in r²SCAN. r²SCAN's barrier is from single points on the deciding structures, at 520 eV with 4×4×4 k-points. The moments were free, from one start in which none was reversed. There is no zero-point, thermal, spin–orbit or added dispersion term.", "known_errors": "r²SCAN missed 10 measured activation energies of solutes in Cu and Al by 0.23 eV on average (at worst 0.56 too low). No other host was checked. The search can miss a lower form or path. A second one, with other random starts and twice the effort, moved 3 of 97 barriers by over 0.1 eV. VASP, on the same structures, came within 0.02 eV of 18 r²SCAN barriers of closed-shell defects in hosts with a gap, on average, and 0.11 at worst.", "migration_barrier_eV": {"r2SCAN": 1.38}, "r2SCAN_barrier_is_for_travel": "in all three dimensions", "highest_hop_in_which_the_guest_moves": {"top_over_the_lowest_form_eV": {"r2SCAN": 1.14}, "top_over_its_own_lower_end_in_r2SCAN_as_relaxed_eV": 1.07}, "diffusion_by_thermal_vacancies": {"about": "The activation energy is the formation energy, less the binding (positive if they attract), plus the migration barrier, all in r²SCAN.", "r2SCAN_vacancy_formation_eV": 3.07, "r2SCAN_binding_of_the_lowest_pair_eV": 0.03, "r2SCAN_activation_energy_eV": 4.41}, "directions": {"about": "These are r²SCAN's as relaxed, and those by extent count from form A. Directions and planes are in the conventional cell, and stand for their equivalents, which together may span more dimensions than one path does. All but the lowest had a lighter search, and so are upper bounds.", "r2SCAN_barriers_by_extent_of_travel_eV": {"in all three dimensions": 1.31}}, "path": {"about": "Structures and energies here are r²SCAN's as relaxed, before the final single points, and energies count from form A. A letter stands for all of a form's copies by symmetry, and a hop may be taken either way. Up to five of the lowest forms are listed, with those on the path. Other atoms than those named may lie well off their sites.", "forms": {"A": {"r2SCAN_energy_eV": 0.0, "is": "Cr on a site of Mo, with a site of Mo empty 3.1 Å from its own. Nearest to the guest are 8 Mo at 2.66 to 2.73 Å and 5 Mo at 3.13 to 3.17 Å."}, "B": {"r2SCAN_energy_eV": 0.0, "is": "Cr on a site of Mo, with a site of Mo empty 2.7 Å from its own. Nearest to the guest are 7 Mo at 2.71 to 2.74 Å and 6 Mo at 3.10 to 3.13 Å."}, "C": {"r2SCAN_energy_eV": 0.03, "is": "Cr on a site of Mo, with a site of Mo empty 4.5 Å from its own. Nearest to the guest are 8 Mo at 2.71 to 2.72 Å and 6 Mo at 3.12 to 3.13 Å."}}, "hops": [{"hop": 1, "between": ["B", "A"], "largest_moves": "Mo by 2.7 Å", "r2SCAN_energies_along_it_eV": [0.0, 0.33, 1.02, 1.31, 1.24, 1.08, 0.41, 0.0], "is_the_highest": true, "its_moments_or_occupations_change_on_the_way": true}, {"hop": 2, "between": ["B", "B"], "largest_moves": "Cr by 2.7 Å", "r2SCAN_energies_along_it_eV": [0.0, 0.29, 0.75, 1.07, 1.04, 0.75, 0.29, 0.0]}], "a_sequence_of_hops_that_repeats": [1, 2, 1], "at_the_highest_saddle": "Nearest to the guest are 8 Mo at 2.65 to 2.77 Å and 5 Mo at 3.10 to 3.12 Å."}, "r2SCAN_as_relaxed_by_sites_in_the_supercell_eV": {"128": 1.31}, "structures": {"about": "The cells are the host's r²SCAN ones. The atoms are those within 4.5 Å of the guest, in Å from it, as r²SCAN relaxed them. The saddle needn't lie beside the lowest form.", "space_group": "Im-3m (229)", "conventional_cell_ang": [[3.151, 0.0, 0.0], [0.0, 3.151, 0.0], [0.0, 0.0, 3.151]], "supercell_ang": [[0.0, 12.605, 0.0], [12.605, 0.0, 0.0], [0.0, 0.0, -12.605]], "lowest_form": ["Cr 0.00 0.00 0.00", "Mo 1.53 1.54 -1.54", "Mo 1.53 -1.54 -1.54", "Mo 1.53 1.54 1.54", "Mo 1.53 -1.54 1.54", "Mo -1.60 1.56 -1.56", "Mo -1.60 -1.56 -1.56", "Mo -1.60 1.56 1.56", "Mo -1.60 -1.56 1.56", "Mo -0.04 0.00 -3.12", "Mo -0.04 3.12 0.00", "Mo -0.04 -3.13 0.00", "Mo -0.04 0.00 3.13", "Mo -3.17 0.00 0.00", "Mo 3.11 0.00 -3.11", "Mo 3.11 3.11 0.00", "Mo 3.11 -3.11 0.00", "Mo 3.11 0.00 3.11", "Mo -0.03 3.14 -3.14", "Mo -0.03 -3.14 -3.14", "Mo -0.03 3.14 3.14", "Mo -0.03 -3.14 3.14", "Mo -3.19 0.00 -3.15", "Mo -3.19 3.15 0.00", "Mo -3.19 -3.15 0.00", "Mo -3.19 0.00 3.15"], "highest_saddle": ["Cr 0.00 0.00 0.00", "Mo 0.62 2.51 -0.62", "Mo -1.55 -1.53 1.55", "Mo -1.52 1.61 1.52", "Mo 1.59 -1.53 1.54", "Mo -1.54 -1.53 -1.59", "Mo 1.59 -1.49 -1.59", "Mo 1.61 1.58 1.61", "Mo -1.61 1.58 -1.62", "Mo 0.02 -3.10 -0.02", "Mo 3.11 0.08 -0.05", "Mo 0.05 0.08 -3.11", "Mo 0.02 0.03 3.12", "Mo -3.12 0.03 -0.02", "Mo -3.12 0.04 3.12", "Mo 0.03 -3.11 3.12", "Mo -3.12 -3.11 -0.03", "Mo 0.03 3.18 3.08", "Mo -3.08 3.18 -0.03", "Mo 3.17 -3.10 -0.03", "Mo 0.03 -3.10 -3.17", "Mo 3.18 0.04 3.13", "Mo -3.13 0.04 -3.18", "Mo 3.17 0.04 -3.17"]}, "warnings_in_any_run_including_those_set_aside": {"cutoff_below_recommended": "The cutoff of 420 eV is below the recommended 500 eV.", "changed_spin": "The magnetic moment of an atom or the cell changed by 0.1 Bohr magnetons between two SCF runs.", "lost_moment": "An atom or the cell lost its initial magnetic moment.", "neb_electronic_states": "The barrier may be based on energies from two different electronic states."}, "run_times": ["a stretch of the search, which is many r²SCAN relaxations and elastic bands, in our DFT code, 5 runs (127 atoms): 5,110 to 9,906 s each on 32 vCPUs (AMD EPYC, Intel Xeon).", "r²SCAN single point, at the higher cutoff and on the finer mesh, in our DFT code, 8 runs (127 atoms): 426 to 2,078 s each on 32 vCPUs (AMD EPYC, Intel Xeon).", "r²SCAN relaxation and single point of a cell without the pair, in our DFT code, 2 runs (127 to 128 atoms): 394 to 460 s each on 16 vCPUs (AMD EPYC).", "r²SCAN relaxation and single point of a cell without the pair, in our DFT code, 4 runs (127 to 128 atoms): 544 to 3,681 s each on 32 vCPUs (AMD EPYC, Intel Xeon)."]}